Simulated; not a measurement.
{"formula": "Li2CuNbS4", "space_group": "Pmn2_1", "property": "band gap", "method": {"name": "HSE06, without phonons or spin–orbit coupling, but for the values that name the coupling", "program": "dft", "known_error": "In our tests on nine compounds of Cu with an early transition metal, HSE06 was usually too wide, by 0.3 eV on average, and in two such oxides of Ag it was within 0.25."}, "notes": ["Coordinates of k are in the reciprocal axes of the conventional cell."], "values": {"band_gap_eV": 2.45, "gap_type": "direct", "valence_top_at": "zone-boundary point k = (0, 0.5, 0)", "conduction_bottom_at": "zone-boundary point k = (0, 0.5, 0)", "least_direct_gap_eV": 2.45, "band_gap_with_spin_orbit_eV": 2.42}, "structure": {"cell": {"a": 7.624, "b": 6.822, "c": 6.341}, "sites": [["Li", "4b", 0.25, 0.1687, 0], ["Cu", "2a", 0, 0.3407, 0.4971], ["Nb", "2a", 0, 0.665, 0.002], ["S", "2a", 0, 0.3533, 0.1357], ["S", "2a", 0, 0.6514, 0.6424], ["S", "4b", 0.2486, 0.1768, 0.6107]], "relaxed_in": "r²SCAN", "starting_structure": "a calculated one from the Alexandria database"}, "ground_state": {"method": "r²SCAN", "program": "dft", "energy_above_hull_meV_per_atom": 35, "band_gap_eV": 1.65, "magnetic_order": "none"}, "notes_on_the_results": {"notes": ["The conduction bands are as low at the zone-boundary point k = (0, 0, 0.5), to within 0.01 eV.", "The gap with spin–orbit coupling is HSE06's, less the 0.03 eV that the coupling takes from the gap in r²SCAN on this structure."]}, "run_times": {"this_property": ["HSE06 single point with band energies (16 atoms, 36 k-points, bands at 10 k-points): 59 s on 16 vCPUs (Intel Xeon).", "r²SCAN+SOC single point with band energies (16 atoms, 36 k-points, with a search for the band edges over many further k-points): 2.0 min on 16 vCPUs (Intel Xeon).", "Together these used 49 vCPU-minutes.", "Of these, the runs added for a study of the band edges with spin–orbit coupling (methods run: r²SCAN+SOC) used 33 vCPU-minutes.", "A calculation may also rest on runs that weren't added for it."]}}